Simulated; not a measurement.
{"formula": "CsUBr6", "space_group": "R-3m", "property": "magnetic ground state among collinear orders", "method": {"name": "r²SCAN+U (U = 1 eV on uranium)", "program": "dft", "known_error": "On oxides and halides of Ce and uranium we have tested it on only two measured magnets, which are too few to give its error."}, "notes": ["The moments are spins alone, and a site's is that within a sphere whose radius is about 0.4 of its atom's shortest bond.", "The values with spin–orbit coupling rest on a further run, with no atom moved and the spins started along c. All the others leave it out. A small change in an actinide's spin doesn't show that the coupling matters little.", "The moments on uranium are the spins alone, without the orbital moment, which opposes the spin and is usually as large or larger. The real moments on uranium, and their order, may be quite different, or they may vanish.", "In our tests on UO₂, CeO₂ and CeF₃, the gap in r²SCAN+U was about 1 to 3 eV too narrow (against the measured gaps in Chen and Kaltsoyannis, J. Phys. Chem. C 126, 11426, 2022; Lukens et al., Chemical Science, 2023; and Itoh et al., Journal of Luminescence, 2009)."], "caution": "Some of these results are doubtful; see the notes after them.", "values": {"magnetic_order": "antiferromagnetic", "kind_of_order_is_decided_in_this_method": true, "net_moment_μB_per_formula_unit": 0.0, "site_moments_μB": {"U": [1.25, -1.25], "Br": [0.05, -0.05]}, "with_spin_orbit": {"sizes_of_spin_moments_μB": {"U": 1.13}}, "without_it_on_the_same_k_points": {"sizes_of_spin_moments_μB": {"U": 1.25}}, "list_of_orders": [{"order": "the ground state's order (spins opposed in 2/3 of the U–U pairs at 6.94 Å)", "energy_meV_per_magnetic_atom": -1.4}, {"order": "spins opposed in 1/3 of the U–U pairs at 6.94 Å", "energy_meV_per_magnetic_atom": -1.3}, {"order": "spins opposed in all of the U–U pairs at 6.94 Å", "energy_meV_per_magnetic_atom": -0.4}, {"order": "parallel spins", "energy_meV_per_magnetic_atom": 0}]}, "structure": {"cell": {"a": 10.651, "c": 9.67}, "sites": [["Cs", "3a", 0, 0, 0], ["U", "3b", 0, 0, 0.5], ["Br", "18h", 0.1184, 0.8816, 0.6627]], "relaxed_in": "r²SCAN+U (U = 1 eV on uranium)", "starting_structure": "a guess, made by putting other elements into another crystal's structure, and relaxing or resizing it with learned potentials"}, "ground_state": {"method": "r²SCAN+U", "program": "dft", "energy_above_hull_meV_per_atom": 0}, "notes_on_the_results": {"notes": ["By their coarse meshes of k-points, the list's energies can be several meV off.", "Spins are opposed in 2/3 of the U–U pairs at 6.94 Å and in 2/3 at 8.91 Å. The spins form alternating (110) layers, 5.3 Å apart. With its spins parallel, the net moment is 1.00 μB per formula unit, which counts the spin outside the spheres too.", "This is the lowest state found from five collinear starts. The list's distances and energies, per U, are from rougher runs with fewer k-points, on the structure relaxed from parallel spins. With the full k-points, and relaxed only where that promised a gain, this state lies 1.4 meV per U below parallel spins. Relaxing this order promised next to no gain, so its structure is the one to which the parallel start relaxed. The list leaves out the state without moments, which lies at +942.", "The electrons with a U may settle in several states, and this is the lowest that a search found in this cell."]}}